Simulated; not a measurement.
{"formula": "Ag2ZnSiSe4", "space_group": "I-4", "property": "point defect", "of": {"defect": "N on Se's site"}, "method": {"name": "r²SCAN supercell at one k-point, searched from several starting structures in PBEsol, corrected for its size, and set against HSE06's band edges", "program": "VASP 6.6.1, with our DFT code for the band edges and the permittivity, and pydefect 0.10.1 for the correction", "known_error": "Twenty-four acceptors' levels were 0.26 eV from measured ones on average, and mostly too deep; formation energies were 0.5 eV off for Schottky and Frenkel pairs, nearly all in halides, and a like calculation of neutral oxygen vacancies was 0.8 eV off."}, "notes": ["Charges from +1 to −1 were calculated, in a supercell of 48 atoms whose images lie 10.9 Å apart. There, at one mean-value k-point, away from Γ, VASP relaxed seven defect structures with PBEsol, and then, with r²SCAN, the best at each charge that the defect held. A relaxation stops, often at its first step in the second functional, once it is predicted to gain under 4 meV more in the first or 8 meV in the second, and that gain is counted. One that runs out of steps may have up to 50 meV left. The size correction (after Kumagai and Oba) uses a static permittivity of 9.5 to 10.0 by axis.", "N₂ is taken as no richer than at 1000 K and 1 bar, and all else is at 0 K.", "Only the nearest neighbours are listed, so longer bonds may be left out.", "The remaining notes are on the crystal's structure and ground state.", "r²SCAN puts Cu's and Ag's filled d levels too high, so such a compound's gap is typically 0.6 to 1.1 eV too narrow, and can close."], "structure": {"cell": {"a": 5.981, "c": 10.79}, "sites": [["Ag", "2a", 0, 0, 0], ["Ag", "2c", 0, 0.5, 0.25], ["Zn", "2b", 0, 0, 0.5], ["Si", "2d", 0, 0.5, 0.75], ["Se", "8g", 0.2096, 0.2645, 0.6295]], "relaxed_in": "r²SCAN", "starting_structure": "a calculated one, made by putting other elements into a structure from the Materials Project or the Crystallography Open Database and relaxing it with the learned potential PET-OMat"}, "values": {"host_band_gap_eV": 1.97, "stable_charges": [0, -1], "transition_levels": [{"charges": "0/-1", "above_valence_band_eV": 0.09, "below_conduction_band_eV": 1.88, "kind": "shallow acceptor"}], "formation_energy_with_fermi_level_at_valence_band_top_eV": {"+1": 3.9, "0": 3.48, "-1": 3.58}, "formation_energy_with_fermi_level_in_mid_gap_eV": 2.59, "growth_for_these_energies": {"favours_the_defect": "most", "chemical_potentials_from_elements_at_0_K_eV": {"N": -1.06, "Se": 0.0}, "in_equilibrium_with": ["the phases into which the crystal would decompose, in its place", "elemental Se", "solid ZnSe from the Materials Project", "solid Ag₈SiSe₆ from Alexandria", "solid Si₃N₄ from the Materials Project"]}}, "ground_state": {"method": "r²SCAN", "program": "our DFT code", "energy_above_hull_meV_per_atom": 6, "magnetic_order": "none"}, "notes_on_the_results": {"notes": ["Aligned by the mean electrostatic potential, HSE06's valence-band top lies 0.38 eV below r²SCAN's, and its conduction-band bottom 0.20 eV above r²SCAN's, whose gap is 1.38 eV with the supercell's settings. Unless it is said below, a deep level stays put while those edges move, so its depth changes by that edge's shift.", "The level (0/−1) is shallow: no deeper state of its hole was found by a search that began in PBEsol, and a hydrogen-like model with a calculated band mass of 0.65 free-electron masses binds it by roughly 0.092 eV. No positive state was found to be stable in the gap (though the crossing (+1/−1) lies only 0.16 eV inside the valence band).", "At a charge of −1, it has 1 Si at 1.67 Å, 1 Zn at 1.94 Å and 2 Ag at 2.24 to 2.29 Å, where Se had 1 Si at 2.29 Å, 1 Zn at 2.45 Å and 2 Ag at 2.64 to 2.69 Å, and lies 0.4 Å off the site.", "At a charge of +1 it or the atoms near it can rearrange, but the best such structure that was found misses being stable by 0.42 eV where it comes nearest: it has 1 Si at 1.74 Å, 1 Zn at 2.02 Å, 1 Se at 2.07 Å and 1 Ag at 2.31 Å, where Se had 1 Si at 2.29 Å, 1 Zn at 2.45 Å and 2 Ag at 2.64 to 2.69 Å (of which 1 Ag is now 4.10 Å away), and lies 1.0 Å off the site, and one Ag atom has moved 0.8 Å towards the defect's site.", "These energies put the crystal 6 meV per atom above its competing phases of other formulas, which is within the functional's error, so it is taken as level with them, which narrows the chemical potentials' range or fixes them."]}, "run_times": {"this_property": ["Our DFT code, r²SCAN single point (8 atoms, 4×4×4 k-mesh): 10 s on 4 vCPUs (AMD EPYC).", "Our DFT code, HSE06 single point with band energies (8 atoms, 75 k-points, bands at 2 k-points): 57 s on 16 vCPUs (AMD EPYC).", "Our DFT code, r²SCAN single point with band energies (8 atoms, 5×5×5 k-mesh, bands at 4 k-points): 11 s on 4 vCPUs (AMD EPYC).", "Our DFT code, r²SCAN DFPT Γ-point phonons, permittivity and Born charges with their ground state (8 atoms, 128 k-points, further k-points of its own for the field's response): 70 s on 16 vCPUs (AMD EPYC).", "pydefect, finite-size charge corrections, 9 runs: 2 s each on 4 vCPUs (AMD EPYC), summing to 18 s.", "Its runs, timed or not, include those on the perfect crystal, and any on an element, but not those behind its hull of competing phases."]}}